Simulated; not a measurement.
{"formula": "LiPuClF4", "space_group": "C2/m", "property": "magnetic ground state among collinear orders", "method": {"name": "r²SCAN", "program": "dft", "known_error": "On compounds of Ce, Yb and the actinides in our tests, it told rightly whether a magnet has a net moment or is an antiferromagnet in 29 of 41, and gave moments to 30 of 43 that have no magnetic order."}, "notes": ["The moments are spins alone, and a site's is that within a sphere whose radius is about 0.4 of its atom's shortest bond.", "The values with spin–orbit coupling rest on a further run, with no atom moved and the spins started along c. All the others leave it out. A small change in an actinide's spin doesn't show that the coupling matters little.", "A partly filled 5f shell has several states in r²SCAN, and a calculation can end in one that is up to 0.1 eV per atom above the lowest, with another gap and another ranking of the magnetic orders.", "The moments on plutonium are the spins alone, without the orbital moment, which opposes the spin and is usually as large or larger. The real moments on plutonium, and their order, may be quite different, or they may vanish.", "r²SCAN puts the filled 5f levels of plutonium too high and the empty ones too low, so the real gap may be much wider than r²SCAN's, as it was by 1.5 to 2 eV in our tests of three dioxides.", "With spin–orbit coupling a gap in r²SCAN is usually too narrow, so it needn't be nearer the real one than the gap without."], "caution": "Some of these results are doubtful; see the notes after them.", "values": {"magnetic_order": "antiferromagnetic", "kind_of_order_is_decided_in_this_method": true, "net_moment_μB_per_formula_unit": 0.0, "site_moments_μB": {"Pu": [3.45, -3.45], "Cl": [0.03, -0.03]}, "with_spin_orbit": {"sizes_of_spin_moments_μB": {"Pu": 3.3}}, "without_it_on_the_same_k_points": {"sizes_of_spin_moments_μB": {"Pu": 3.45}}, "list_of_orders": [{"order": "the ground state's order (spins opposed in all of the Pu–Pu pairs at 3.99 Å, all at 6.23 Å and none at 6.35 Å)", "energy_meV_per_magnetic_atom": -0.8}, {"order": "spins opposed in all of the Pu–Pu pairs at 3.99 Å, none at 6.23 Å and all at 6.35 Å", "energy_meV_per_magnetic_atom": -0.7}, {"order": "spins opposed in half of the Pu–Pu pairs at 3.99 Å, half at 6.23 Å and all at 6.35 Å", "energy_meV_per_magnetic_atom": -0.3}, {"order": "spins opposed in half of the Pu–Pu pairs at 3.99 Å, half at 6.23 Å and none at 6.35 Å", "energy_meV_per_magnetic_atom": -0.3}, {"order": "parallel spins", "energy_meV_per_magnetic_atom": 0}]}, "structure": {"cell": {"a": 10.179, "b": 7.107, "c": 6.877, "beta": 106.91}, "sites": [["Li", "4i", 0.1336, 0, 0.2799], ["Pu", "4i", 0.2677, 0, 0.8785], ["Cl", "4i", 0.491, 0, 0.228], ["F", "4i", 0.0523, 0, 0.8171], ["F", "4i", 0.2055, 0, 0.5556], ["F", "8j", 0.208, 0.186, 0.1416]], "relaxed_in": "r²SCAN", "starting_structure": "a calculated one from the Alexandria database"}, "ground_state": {"method": "r²SCAN", "program": "dft", "energy_above_hull_meV_per_atom": 9}, "notes_on_the_results": {"notes": ["By their coarse meshes of k-points, the list's energies can be several meV off.", "The lowest orders that were compared lie within 1 meV per magnetic atom of each other, so in this method the crystal would order only below about 10 K, if at all, unless other pairs of spins couple more strongly.", "Spins are opposed in all of the Pu–Pu pairs at 3.99 Å and in none at 4.53 Å. The spins form alternating (010) layers, 3.6 Å apart.", "This is the lowest state found from 13 collinear starts. The list's distances and energies, per Pu, are from rougher runs with fewer k-points, on the structure relaxed from parallel spins. With the full k-points, and relaxed only where that promised a gain, this state lies 0.7 meV per Pu below parallel spins. Relaxing this order promised next to no gain, so its structure is the one to which the parallel start relaxed. The list leaves out further states, from 0.0 up."]}}